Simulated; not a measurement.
{"formula": "Rb2HgF6", "space_group": "Fm-3m", "property": "Bader charges", "method": {"name": "r²SCAN, with Bader's analysis of the density", "program": "our DFT code", "known_error": "In our tests on over 100 crystals, our DFT code's and VASP's mean charges of an element differed by 0.01 e in the median, and by about 0.3 e at most, in perchlorates, where our DFT code's match a calculation with all the electrons."}, "notes": ["A Bader charge is not an oxidation state: in a salt it's usually smaller, and in an alloy it also counts how the atoms share the space.", "Our own script averages the atoms' charges, and gives any maximum of the density on a bond between two like atoms of a non-metal or metalloid to those atoms.", "The values leave out spin–orbit coupling.", "The remaining notes are on the crystal's structure and ground state.", "r²SCAN can choose the wrong magnetic order, or give one to a crystal that really has none."], "structure": {"cell": {"a": 8.693}, "sites": [["Rb", "8c", 0.25, 0.25, 0.25], ["Hg", "4a", 0, 0, 0], ["F", "24e", 0.2384, 0, 0]], "relaxed_in": "r²SCAN", "starting_structure": "a calculated one, made by putting other elements into a structure from the Materials Project or the Crystallography Open Database and relaxing it with the learned potential PET-OMat"}, "values": {"mean_charges_e": {"Rb": 0.92, "Hg": 1.75, "F": -0.6}, "mean_basin_volumes_Å3": {"Rb": 25.5, "Hg": 13.5, "F": 16.4}}, "ground_state": {"method": "r²SCAN", "program": "our DFT code", "energy_above_hull_meV_per_atom": 22, "magnetic_order": "antiferromagnetic"}, "notes_on_the_results": {"notes": ["The remaining notes are on the crystal's structure and ground state.", "The crystal lies 22 meV per atom above another structure of this formula, one from OQMD in space group P-3m1.", "At its size, the gap in r²SCAN is typically 20 to 40% too narrow, by our tests, and can be under half the real one."]}, "run_times": {"this_property": ["Our DFT code, r²SCAN single point with Bader charges (18 atoms, 108 k-points, spin-polarised): 70 s on 4 vCPUs (Intel Xeon)."]}}